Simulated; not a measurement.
{"material": "amorphous SiO₂/largely crystalline HfO₂ with an oxide layer of In", "family": "dipole layers between amorphous silica and largely crystalline hafnia", "design": {"dopant": "In", "codopant": null, "share": 50}, "added_cations_1e14_per_cm2": {"In": 7.26}, "method": "Learned potentials made this structure. NEP89 quenched the two films, and PET-MAD relaxed them, and then, with every mass set to 25 u, melted the middle of the stack at 5000 K, held it at 3200 K for 4.5 ps, cooled it to 1400 K in 9 ps and then to 100 K, and relaxed it. r²SCAN at 500 eV (PAW, Γ point, dipole correction) then relaxed it for up to 12 steps, towards 0.12 eV/Å. Atoms tagged 0 stayed where the potentials put them, and those tagged 2 moved as one body. The undoped stacks' and crystalline oxides' values were calculated beforehand in the DFT code, with the same PAW files. A threshold shift is the vacuum step of a blank, which is the same stack with a layer of HfO₂, less this stack's.", "check_against_measurements": "This method missed its check: for six elements, differences between mean shifts were 0.32 V off, where 0.25 was allowed and predicting no change gives 0.44. That supports a large change's direction, and not its size. The other quantities are unchecked. No measured shift was compared for In.", "limits": "There is no silicon channel, gate metal or fixed charge, and the layer was put at the interface by hand. The potentials have no explicit long-range electrostatics. PET-MAD's energies favour large dipoles more than r²SCAN's do, so it probably exaggerates differences between layers. The slab's free faces can set its gap. The melt's height is fixed by an assumed volume for each oxide, which the added thickness mostly repeats.", "note": "This is one small glass. Its step scatters from glass to glass by 0.6 to 1.2 V, depending on the layer, so only the mean of many is a prediction. A state's shares are as the DFT code divides it among the atoms, and another division would give other shares.", "zero_of_the_shifts": "The blank only adds HfO₂ to HfO₂, which should shift nothing, yet its vacuum step lies 0.26 ± 0.05 V from that of the stack with no layer, for an unknown cause. So the zero of these shifts is unsure by about that much, and those from the blank were mostly more negative than the measured ones. This layer's mean shift is negative from the blank and positive from the stack with no layer, so the calculation doesn't show which way it moves a threshold.", "threshold_shift_of_all_cells_V": {"mean": -0.026, "standard_error": 0.066, "cells": 124, "mean_from_the_stack_with_no_layer": 0.25}, "r2SCAN": {"vacuum_step_hafnia_less_silica_eV": -1.129, "slab_gap_eV": 2.966, "highest_filled_state_shares": {"O": 0.95, "Si": 0.0, "Hf": 0.05, "In": 0.0}, "lowest_empty_state_shares": {"O": 0.57, "Si": 0.03, "Hf": 0.06, "In": 0.34}, "threshold_shift_V": -0.531, "largest_force_left_eV_per_angstrom": 0.215, "dopants": {"In": {"effective_coordination_number": 4.66, "oxygen_bond_angstrom": 2.111, "share_of_its_oxygens_on_Si": 0.32, "share_of_its_oxygens_on_Hf": 0.75}}, "Si_O_Si_bridges": 42, "oxygens_on_one_Si": 12, "O_O_bonds": 0}, "structure_from_the_learned_potentials": {"cell_angstrom": [10.5, 10.5, 29.0], "elements": "O O O O O O Si O O O O Si O Si O O O O O O Si Si O O O Si O O Si Si O O Si O O O Si Si O O O Si O Si O Si O O O O O Si Si Si O O Si Si O Si O Si O Si O O O Si O O O Si O Hf Hf O O Hf O Hf Hf O O Hf O O Hf O O O O O Hf Hf Hf O O O O O O Hf O Hf O O O Hf O Hf O Hf Hf Hf O O Hf O O O O O O Hf O O O O O O O O Hf O O O Hf Hf O O Hf Hf O O O In In In O O O O O O In O In O O O O In In In", "tags": "01110010100100101010101110010100001011001011010001100111001001001101110112221122112222222111111122212222122211122111112121111222112112212122211111111111111111111111", "positions_angstrom": [[5.513, 0.102, 5.55], [9.772, 0.449, 9.735], [10.391, 6.349, 12.119], [6.07, 6.889, 10.386], [1.048, 9.253, 6.314], [4.401, 6.578, 8.438], [4.331, 3.727, 9.628], [0.268, 1.223, 5.509], [4.524, 0.482, 11.966], [9.171, 1.807, 7.495], [7.974, 6.078, 5.381], [5.422, 5.814, 11.498], [6.774, 4.021, 6.359], [9.333, 6.546, 8.123], [6.926, 1.768, 12.176], [2.059, 8.61, 8.628], [9.566, 8.651, 10.982], [5.366, 3.629, 8.441], [9.203, 6.472, 9.758], [2.837, 3.448, 9.001], [5.084, 7.704, 9.382], [8.251, 4.642, 6.16], [4.3, 5.014, 10.6], [8.025, 6.996, 12.405], [6.366, 4.662, 12.158], [6.03, 10.327, 8.564], [4.247, 4.987, 6.396], [6.421, 0.133, 10.089], [10.263, 1.562, 8.648], [2.389, 8.541, 10.208], [8.074, 7.434, 7.568], [4.642, 2.486, 6.142], [9.298, 1.867, 5.875], [9.106, 3.44, 5.438], [10.008, 0.292, 12.337], [2.879, 0.58, 6.049], [6.134, 0.454, 11.643], [1.435, 5.954, 11.831], [4.71, 0.629, 8.024], [7.489, 8.835, 5.454], [4.737, 6.709, 12.613], [4.408, 0.924, 6.434], [2.032, 7.144, 10.934], [3.899, 1.986, 11.82], [7.22, 0.104, 7.511], [1.942, 5.845, 14.913], [5.75, 8.758, 8.327], [9.016, 5.047, 7.549], [2.831, 7.26, 6.493], [2.343, 2.211, 11.358], [1.484, 9.726, 10.87], [1.318, 0.357, 6.43], [1.547, 7.996, 7.22], [1.713, 3.241, 10.196], [2.083, 5.68, 13.29], [1.427, 4.606, 10.971], [7.268, 7.373, 6.135], [4.265, 6.544, 6.816], [6.858, 9.837, 12.632], [5.257, 3.793, 6.828], [1.049, 0.831, 7.966], [8.041, 6.661, 14.046], [5.643, 7.14, 6.174], [7.098, 10.354, 5.899], [4.78, 2.506, 10.579], [4.02, 8.603, 10.267], [0.276, 7.023, 7.503], [10.371, 10.06, 10.959], [0.627, 5.069, 15.494], [0.321, 2.814, 9.507], [8.124, 0.929, 5.237], [9.232, 7.106, 11.27], [5.099, 5.88, 17.618], [0.399, 1.927, 23.332], [0.4, 7.182, 23.33], [5.652, 3.08, 23.754], [0.042, 9.976, 17.796], [5.74, 3.952, 17.557], [9.154, 8.331, 23.755], [9.151, 9.767, 22.226], [6.719, 3.348, 13.583], [9.392, 10.389, 15.068], [2.145, 8.329, 23.756], [7.399, 7.183, 23.335], [7.399, 0.678, 21.746], [3.899, 0.677, 21.744], [2.15, 4.516, 22.234], [5.65, 8.331, 23.763], [9.15, 5.889, 23.704], [7.51, 10.302, 17.803], [4.259, 1.082, 16.054], [3.051, 4.916, 15.704], [3.479, 9.721, 15.772], [7.254, 0.731, 19.593], [6.27, 0.732, 16.446], [0.402, 4.991, 18.132], [7.403, 3.404, 21.939], [3.9, 5.929, 21.748], [0.403, 5.92, 21.751], [8.963, 9.979, 20.117], [0.401, 3.394, 21.941], [3.899, 7.18, 23.335], [5.647, 0.64, 23.7], [2.149, 9.765, 22.225], [2.464, 7.192, 19.358], [0.4, 8.644, 21.932], [2.152, 5.887, 23.705], [5.651, 4.52, 22.229], [5.745, 9.423, 15.776], [3.9, 8.894, 19.528], [6.968, 1.437, 14.789], [5.649, 9.768, 22.231], [9.154, 4.518, 22.233], [9.394, 3.501, 18.495], [5.795, 4.714, 19.99], [9.121, 4.746, 20.129], [1.898, 3.837, 17.387], [5.134, 7.337, 19.812], [2.148, 3.076, 23.762], [5.704, 3.594, 15.567], [3.9, 3.403, 21.944], [4.011, 8.82, 17.551], [2.172, 4.75, 20.13], [4.002, 5.69, 19.551], [7.965, 5.027, 14.312], [9.149, 0.637, 23.699], [3.901, 8.651, 21.946], [0.399, 0.67, 21.747], [9.334, 7.289, 14.761], [6.246, 2.009, 18.159], [7.399, 5.93, 21.751], [3.738, 3.828, 18.145], [7.515, 6.002, 19.575], [9.15, 3.079, 23.759], [5.648, 5.889, 23.703], [9.367, 2.735, 16.56], [7.4, 1.934, 23.328], [0.728, 6.216, 19.724], [7.399, 8.651, 21.944], [2.148, 0.635, 23.697], [3.899, 1.93, 23.33], [8.445, 0.686, 13.492], [2.184, 9.902, 20.074], [7.433, 7.41, 18.077], [8.886, 1.96, 19.536], [5.854, 7.622, 16.81], [9.629, 3.944, 14.905], [3.678, 2.913, 15.087], [1.893, 7.402, 15.362], [0.827, 2.328, 18.388], [8.787, 2.702, 13.535], [6.675, 7.23, 14.734], [1.568, 10.208, 15.543], [3.748, 9.185, 13.984], [8.936, 8.803, 18.364], [1.758, 2.529, 15.866], [0.249, 8.69, 15.089], [5.595, 10.037, 20.044], [9.461, 7.162, 19.541], [7.657, 4.578, 18.026], [4.375, 2.79, 13.175], [0.21, 1.067, 16.414], [0.41, 0.563, 19.613], [5.491, 8.396, 13.433]]}, "structure_after_r2SCAN": {"cell_angstrom": [10.5, 10.5, 29.0], "elements": "O O O O O O Si O O O O Si O Si O O O O O O Si Si O O O Si O O Si Si O O Si O O O Si Si O O O Si O Si O Si O O O O O Si Si Si O O Si Si O Si O Si O Si O O O Si O O O Si O Hf Hf O O Hf O Hf Hf O O Hf O O Hf O O O O O Hf Hf Hf O O O O O O Hf O Hf O O O Hf O Hf O Hf Hf Hf O O Hf O O O O O O Hf O O O O O O O O Hf O O O Hf Hf O O Hf Hf O O O In In In O O O O O O In O In O O O O In In In", "tags": "01110010100100101010101110010100001011001011010001100111001001001101110112221122112222222111111122212222122211122111112121111222112112212122211111111111111111111111", "positions_angstrom": [[5.513, 0.102, 5.55], [9.825, 0.538, 9.853], [10.425, 6.426, 12.094], [6.1, 6.902, 10.327], [1.048, 9.253, 6.314], [4.401, 6.578, 8.438], [4.321, 3.746, 9.616], [0.268, 1.223, 5.509], [4.505, 0.544, 11.949], [9.171, 1.807, 7.495], [7.974, 6.078, 5.381], [5.413, 5.856, 11.43], [6.774, 4.021, 6.359], [9.333, 6.546, 8.123], [6.896, 1.901, 12.081], [2.059, 8.61, 8.628], [9.563, 8.618, 10.776], [5.366, 3.629, 8.441], [9.21, 6.388, 9.739], [2.837, 3.448, 9.001], [5.084, 7.71, 9.366], [8.251, 4.642, 6.16], [4.284, 5.049, 10.554], [8.012, 7.023, 12.294], [6.372, 4.714, 12.051], [6.03, 10.327, 8.564], [4.247, 4.987, 6.396], [6.424, 0.196, 10.061], [10.263, 1.562, 8.648], [2.407, 8.521, 10.195], [8.074, 7.434, 7.568], [4.642, 2.486, 6.142], [9.298, 1.867, 5.875], [9.106, 3.44, 5.438], [10.022, -0.033, 12.479], [2.879, 0.58, 6.049], [6.096, 0.584, 11.584], [1.462, 5.978, 11.808], [4.71, 0.629, 8.024], [7.489, 8.835, 5.454], [4.721, 6.764, 12.517], [4.408, 0.924, 6.434], [2.044, 7.079, 10.798], [3.795, 2.007, 11.779], [7.22, 0.104, 7.511], [1.784, 6.171, 14.827], [5.75, 8.758, 8.327], [9.016, 5.047, 7.549], [2.831, 7.26, 6.493], [2.249, 2.12, 11.247], [1.499, 9.676, 10.894], [1.318, 0.357, 6.43], [1.547, 7.996, 7.22], [1.681, 3.248, 10.161], [2.183, 5.874, 13.252], [1.42, 4.555, 11.06], [7.268, 7.373, 6.135], [4.265, 6.544, 6.816], [6.84, 9.963, 12.554], [5.257, 3.793, 6.828], [1.049, 0.831, 7.966], [7.957, 6.773, 13.948], [5.643, 7.14, 6.174], [7.098, 10.354, 5.899], [4.726, 2.521, 10.567], [4.034, 8.611, 10.265], [0.276, 7.023, 7.503], [10.392, 9.993, 10.968], [0.267, 5.696, 14.997], [0.298, 2.879, 9.424], [8.124, 0.929, 5.237], [9.237, 7.098, 11.206], [4.933, 6.054, 17.308], [0.285, 2.171, 22.973], [0.286, 7.426, 22.971], [5.538, 3.324, 23.395], [0.016, 10.167, 17.475], [5.672, 4.132, 17.312], [9.04, 8.575, 23.396], [9.037, 10.011, 21.868], [6.751, 3.508, 13.529], [9.162, 10.606, 15.028], [2.031, 8.573, 23.398], [7.285, 7.427, 22.976], [7.285, 0.922, 21.387], [3.785, 0.921, 21.385], [2.036, 4.76, 21.875], [5.536, 8.575, 23.404], [9.036, 6.133, 23.345], [7.29, 10.451, 17.46], [3.986, 1.2, 15.757], [2.704, 5.169, 15.763], [3.195, 9.76, 15.392], [7.117, 0.929, 19.234], [5.978, 0.858, 16.153], [0.29, 5.194, 17.759], [7.289, 3.648, 21.58], [3.786, 6.173, 21.39], [0.289, 6.164, 21.392], [8.852, 10.21, 19.721], [0.287, 3.638, 21.582], [3.785, 7.424, 22.976], [5.533, 0.884, 23.342], [2.035, 10.009, 21.866], [2.359, 7.387, 19.062], [0.286, 8.888, 21.573], [2.039, 6.131, 23.346], [5.537, 4.764, 21.87], [5.535, 9.548, 15.371], [3.793, 9.098, 19.201], [6.862, 1.615, 14.628], [5.535, 10.012, 21.872], [9.04, 4.762, 21.874], [9.229, 3.736, 18.17], [5.716, 4.949, 19.663], [9.052, 5.05, 19.781], [1.848, 3.953, 17.484], [5.063, 7.548, 19.459], [2.034, 3.32, 23.403], [5.527, 3.784, 15.326], [3.786, 3.647, 21.585], [3.884, 9.026, 17.226], [2.034, 4.902, 19.673], [3.919, 5.912, 19.201], [7.991, 5.137, 14.229], [9.035, 0.881, 23.34], [3.787, 8.895, 21.587], [0.285, 0.914, 21.388], [9.041, 7.737, 14.639], [6.07, 2.167, 17.824], [7.285, 6.174, 21.392], [3.753, 3.922, 17.988], [7.399, 6.277, 19.238], [9.036, 3.323, 23.4], [5.534, 6.133, 23.344], [9.26, 2.948, 16.296], [7.286, 2.178, 22.969], [0.571, 6.45, 19.352], [7.285, 8.895, 21.585], [2.034, 0.879, 23.338], [3.785, 2.174, 22.971], [8.372, 0.81, 13.379], [2.089, 10.103, 19.741], [7.306, 7.644, 17.746], [8.618, 2.257, 19.213], [5.698, 7.797, 16.513], [9.795, 4.063, 14.64], [3.448, 3.159, 14.959], [1.79, 7.776, 15.203], [0.676, 2.484, 18.235], [8.83, 2.787, 13.364], [6.509, 7.225, 14.553], [1.405, 10.548, 14.996], [3.56, 9.214, 13.633], [8.825, 9.05, 17.893], [1.486, 2.891, 15.699], [0.098, 9.018, 14.503], [5.456, 10.25, 19.711], [9.38, 7.45, 19.126], [7.544, 4.843, 17.713], [4.15, 2.901, 13.08], [0.1, 1.274, 16.14], [0.31, 0.684, 19.294], [5.408, 8.519, 13.262]]}, "run_times": ["melt and quench of 2 cells with the learned potential PET-MAD, 64 runs (164 atoms): 2,241 to 4,167 s each on 4 vCPUs (AMD EPYC, Intel Xeon).", "r²SCAN relaxation, 127 runs (164 atoms): 98 to 1,196 s each on 16 vCPUs (AMD EPYC, Intel Xeon).", "HSE06 single point, 4 runs (164 atoms): 420 to 508 s each on 16 vCPUs (AMD EPYC)."]}